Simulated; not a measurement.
{"formula": "InPO4", "space_group": "Pnma", "property": "vacancy", "of": {"defect": "P vacancy", "charge": 0}, "method": {"name": "r²SCAN supercell, relaxed in a fixed cell", "program": "dft", "known_error": "In 25 pure metals the vacancy's energy was 0.3 eV from the measured one on average and up to 1.1 eV off, and five vacancies other than O's in compounds with a gap were 0.2 to 1.1 eV too low; no alloy or metallic compound was checked, and of magnetic compounds only two oxides, whose O vacancies were 0.3 and 0.9 eV too high."}, "notes": ["It is in a supercell of 96 atoms that repeats every 11.3 Å.", "In the compound the chemical potential of P is at most its element's, and wherever it is lower, the vacancy costs less by as much.", "Only the neutral defect was calculated, though in a crystal with a gap a charged one may cost less.", "The remaining notes are on the crystal's structure and ground state.", "A real form can lie above another if it is made at high pressure or temperature. DFT can also misrank two forms, as r²SCAN puts rutile above anatase, and hcp Co above bcc.", "The gap in r²SCAN is typically 20 to 30% too narrow, by our tests."], "values": {"formation_energy_with_its_atom_put_in_its_element_eV": 12.94, "the_same_with_no_atom_moved_eV": 16.54, "element_as": "black P (space group Cmce; measured enthalpies usually start from red P or else from white P, which lies higher)", "change_of_net_moment_muB": 1.0}, "structure": {"cell": {"a": 8.926, "b": 6.923, "c": 4.829}, "sites": [["In", "4a", 0, 0, 0], ["P", "4c", 0.1774, 0.25, 0.4822], ["O", "4c", 0.1219, 0.25, 0.7877], ["O", "4c", 0.3527, 0.25, 0.4611], ["O", "8d", 0.1256, 0.0639, 0.3459]], "relaxed_in": "r²SCAN", "starting_structure": "a calculated one from the Materials Project"}, "ground_state": {"method": "r²SCAN", "program": "dft", "energy_above_hull_meV_per_atom": 6, "magnetic_order": "none"}, "notes_on_the_results": {"notes": ["Relaxing moves the nearest atoms: 4 O by between 0.96 Å inwards and 0.25 Å outwards. That counts only the distance from the site, and the whole move is up to 1.53 Å. The distances that shorten by 0.4 Å or more, to under 3.6 Å, are 2 O–O from 2.53 to 1.36 Å, 1 In–O from 3.63 to 3.02 Å, 1 In–O from 4.51 to 3.15 Å, 1 O–O from 4.38 to 3.23 Å, 1 O–O from 3.69 to 3.26 Å, 1 O–O from 4.34 to 3.56 Å and 1 more, which may include new bonds.", "The crystal's gap in r²SCAN is 3.74 eV, and the vacancy leaves 1.0 electrons in it, about 0.5 eV above the valence band, and 3.0 electrons in it, about 0.9 eV above the valence band, and 1.0 electrons in it, about 1.4 eV above the valence band, and 1.0 empty states in it, about 2.3 eV above the valence band. Further filled levels lie up to about 0.3 eV above the valence band.", "A learned potential (PET-OMat) gave DFT its first guess. It also pushed the atoms around this vacancy to look for other minima, and the lowest that it reached in that way led DFT to the form that counts. Such a search can miss a still lower one. Nine further starting structures for DFT had a new bond or two between the vacancy's anions, or one anion moved into the empty site. Those gave no clearly lower form. Also relaxed: the same site from a starting structure with bonded anions, 0.22 eV higher (its largest move is O's 1.46 Å, its shortest new contact is O–O at 1.37 Å and its highest filled level lies about 1.3 eV above the valence band); the same site from the undistorted crystal, 0.38 eV higher (its largest move is O's 0.68 Å, its shortest new contact is O–O at 1.31 Å and its highest filled level lies about 0.9 eV above the valence band); the same site from a starting structure with an anion in the empty site, 0.47 eV higher (its largest move is O's 1.66 Å, its shortest new contact is O–O at 1.31 Å and its highest filled level lies about 0.8 eV above the valence band); the same site from a starting structure with bonded anions, 0.50 eV higher; the same site from a starting structure with an anion in the empty site, 0.79 eV higher; the same site from a starting structure with bonded anions, 0.86 eV higher.", "The remaining notes are on the crystal's structure and ground state.", "The crystal lies 6 meV per atom above another structure of this formula, a measured one (COD 2310636) in space group Cmcm."]}, "run_times": {"this_property": ["The learned potential PET-OMat, relaxations of a supercell with a vacancy (95 atoms, 1 defect position): 2.3 min on 16 vCPUs (AMD EPYC).", "r²SCAN relaxation in a fixed cell, 23 runs (9 k-points): from 52 s (96 atoms, 5 steps) to 8.1 min (95 atoms, spin-polarised, 20 steps) on 16 vCPUs, summing to 64 min.", "r²SCAN single point, 24 runs (95 atoms, spin-polarised): from 29 s (9 k-points) to 2.9 min (16 k-points) on 16 vCPUs, summing to 36 min.", "r²SCAN single point, 2 runs (24 atoms): 21 s (36 k-points) and 27 s (64 k-points) on 4 vCPUs (Intel Xeon).", "Together these used 27 vCPU-hours.", "Its runs, timed or not, include those on the perfect crystal, but not any shared ones behind its element's energy."]}}